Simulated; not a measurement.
{"formula": "BaMg2Sb2", "space_group": "P-3m1", "property": "Mössbauer parameters", "of": {"nucleus": "121Sb"}, "method": {"name": "r²SCAN+rVV10", "program": "dft", "known_error": "In our tests its isomer shifts missed 16 measured ones by 0.5 mm/s on average, and its quadrupole couplings missed 83 measured ones of various elements, three of them Sb's, by 10% in the median."}, "notes": ["The parameters are for atoms at rest. The coupling is eQVzz, for a tabulated quadrupole moment Q of −543 mb (Stone, IAEA, INDC(NDS)-0833, 2021).", "The isomer shift is against InSb, from the density at the nucleus by a straight line that is fitted to measured shifts. In our tests that line put InSb itself at +0.47 mm/s, and not at zero. How well it ranks similar crystals hasn't been tested.", "Spin–orbit coupling is left out, which can move the gradients at and beside Sb. In our tests it moved some heavy elements' by next to nothing, and Bi's in Bi₂Se₃ by over half.", "The remaining notes are on the crystal's structure and ground state.", "Without spin–orbit coupling, a narrow gap in r²SCAN+rVV10 of a compound of Sb, Te, Hg or Tl can be too wide as well as too narrow.", "With spin–orbit coupling a gap in r²SCAN+rVV10 is usually too narrow, so it needn't be nearer the real one than the gap without."], "caution": "The crystal's structure or ground state is in some doubt; see the notes after the results.", "structure": {"cell": {"a": 4.773, "c": 8.144}, "sites": [["Ba", "1a", 0, 0, 0], ["Mg", "2d", "1/3", "2/3", 0.3764], ["Sb", "2d", "1/3", "2/3", 0.7315]], "relaxed_in": "r²SCAN+rVV10", "starting_structure": "a measured one from the Crystallography Open Database"}, "values": {"sites": {"Sb": {"isomer_shift_mm_per_s": 1.44, "quadrupole_coupling_mm_per_s": 0.39, "Vzz_1e21_V_per_m2": -0.89, "asymmetry": 0, "Vzz_axis": "along c (towards a neighbouring Mg)"}}}, "ground_state": {"method": "r²SCAN+rVV10", "program": "dft", "energy_above_hull_meV_per_atom": 0, "magnetic_order": "none"}, "notes_on_the_results": {"notes": ["By Löwdin's projections, Sb's valence shell holds 1.67 s and 4.63 p electrons, of which the p orbital along the axis of Vzz holds 1.54 electrons, and the two across it 1.54 each on average. These counts move charge from anions to cations, so they compare only between sites with like neighbours, and to about 0.03 electron. So small an imbalance says little about the gradient. In a few test crystals an s electron was worth about −19 mm/s of shift, and a p electron +1.", "The remaining notes are on the crystal's structure and ground state.", "Learned potentials relaxed some other structures of this formula and put them higher, and DFT didn't calculate them, so one may still be lower."]}, "run_times": {"this_property": ["r²SCAN+rVV10 single point with electric field gradients (5 atoms, 288 k-points): 5 s on 4 vCPUs (AMD EPYC).", "r²SCAN+rVV10 single point (5 atoms, 288 k-points): 5 s on 4 vCPUs (AMD EPYC).", "Together these used 40 vCPU-seconds."]}}